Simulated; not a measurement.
{"material": "amorphous SiO₂/largely crystalline HfO₂ with an oxide layer of 75% Rb and 25% Ti", "family": "dipole layers between amorphous silica and largely crystalline hafnia", "design": {"dopant": "Ti", "codopant": "Rb", "share": 75}, "added_cations_1e14_per_cm2": {"Rb": 5.44, "Ti": 1.81}, "method": "Learned potentials made this structure. NEP89 quenched the two films, and PET-MAD relaxed them, and then, with every mass set to 25 u, melted the middle of the stack at 5000 K, held it at 3200 K for 4.5 ps, cooled it to 1400 K in 9 ps and then to 100 K, and relaxed it. r²SCAN at 500 eV (PAW, Γ point, dipole correction) then relaxed it for up to 12 steps, towards 0.12 eV/Å. Atoms tagged 0 stayed where the potentials put them, and those tagged 2 moved as one body. The undoped stacks' and crystalline oxides' values were calculated beforehand in the DFT code, with the same PAW files. A threshold shift is the vacuum step of a blank, which is the same stack with a layer of HfO₂, less this stack's.", "check_against_measurements": "This method missed its check: for six elements, differences between mean shifts were 0.32 V off, where 0.25 was allowed and predicting no change gives 0.44. That supports a large change's direction, and not its size. The other quantities are unchecked. No measured shift was compared for Rb. Measured with Ti alone, in other stacks: about +0.25 V for 1 nm of its oxide (Maeng et al., Applied Physics Letters 96, 082905, 2010).", "limits": "There is no silicon channel, gate metal or fixed charge, and the layer was put at the interface by hand. The potentials have no explicit long-range electrostatics. PET-MAD's energies favour large dipoles more than r²SCAN's do, so it probably exaggerates differences between layers. The slab's free faces can set its gap. The melt's height is fixed by an assumed volume for each oxide, which the added thickness mostly repeats.", "note": "This is one small glass. Its step scatters from glass to glass by 0.6 to 1.2 V, depending on the layer, so only the mean of many is a prediction. A state's shares are as the DFT code divides it among the atoms, and another division would give other shares.", "zero_of_the_shifts": "The blank only adds HfO₂ to HfO₂, which should shift nothing, yet its vacuum step lies 0.26 ± 0.05 V from that of the stack with no layer, for an unknown cause. So the zero of these shifts is unsure by about that much, and those from the blank were mostly more negative than the measured ones.", "threshold_shift_of_all_cells_V": {"mean": -1.564, "standard_error": 0.106, "cells": 126, "mean_from_the_stack_with_no_layer": -1.302}, "r2SCAN": {"vacuum_step_hafnia_less_silica_eV": 1.316, "slab_gap_eV": 2.375, "highest_filled_state_shares": {"O": 0.92, "Si": 0.0, "Hf": 0.04, "Rb": 0.03, "Ti": 0.01}, "lowest_empty_state_shares": {"O": 0.64, "Si": 0.32, "Hf": 0.0, "Rb": 0.04, "Ti": 0.0}, "threshold_shift_V": -2.875, "largest_force_left_eV_per_angstrom": 0.093, "dopants": {"Rb": {"effective_coordination_number": 4.89, "oxygen_bond_angstrom": 2.851, "share_of_its_oxygens_on_Si": 0.44, "share_of_its_oxygens_on_Hf": 0.56}, "Ti": {"effective_coordination_number": 3.84, "oxygen_bond_angstrom": 1.825, "share_of_its_oxygens_on_Si": 0.14, "share_of_its_oxygens_on_Hf": 0.71}}, "Si_O_Si_bridges": 47, "oxygens_on_one_Si": 2, "O_O_bonds": 0}, "structure_from_the_learned_potentials": {"cell_angstrom": [10.5, 10.5, 29.0], "elements": "O O Si O O O O Si Si O O Si O O O Si O O Si Si Si O O Si O O O Si O O Si Si O O O O O Si Si O O O Si Si O O Si O O Si O O O O O O O O O Si O Si Si O O O O Si Si O O Si O Hf O Hf O Hf Hf O O Hf Hf O O O O Hf O O O O O O O Hf O Hf O Hf O Hf O O Hf O O Hf O O O Hf O Hf O O O O O Hf O O O Hf O O O O Hf Hf O Hf Hf Hf O O O Hf O O O O O Hf Rb Rb Rb Rb Ti O O O Rb O Rb O O Ti O", "tags": "011101000101001110010010000011001100010010101110111010100001101011110111112211121121222211222112111112122111222222221111121112121221121222211222111111111111111", "positions_angstrom": [[2.293, 9.936, 7.038], [7.754, 0.511, 9.867], [4.988, 7.539, 11.83], [2.872, 5.469, 10.479], [10.026, 10.475, 7.243], [7.588, 7.478, 10.072], [7.614, 9.796, 5.934], [3.198, 8.731, 6.444], [0.568, 2.601, 8.511], [4.003, 1.382, 12.379], [9.346, 1.275, 5.146], [3.913, 0.024, 11.422], [1.461, 1.271, 8.519], [9.196, 4.045, 5.278], [5.722, 3.29, 12.048], [6.51, 6.332, 9.652], [6.47, 7.363, 12.459], [6.15, 9.936, 8.09], [1.002, 10.329, 7.938], [7.23, 3.871, 11.701], [3.392, 6.002, 7.32], [3.493, 7.612, 7.596], [7.874, 4.304, 13.097], [0.441, 7.893, 5.643], [5.853, 1.203, 6.128], [0.282, 7.858, 7.285], [1.754, 5.787, 7.386], [6.083, 5.442, 6.585], [9.219, 6.79, 11.891], [5.024, 0.304, 10.278], [0.398, 6.431, 8.095], [9.341, 2.633, 6.067], [6.973, 4.933, 10.462], [3.715, 3.0, 10.313], [2.081, 8.043, 5.371], [0.166, 2.857, 6.969], [4.703, 9.292, 5.962], [2.974, 4.193, 9.507], [6.062, 10.117, 6.474], [10.09, 9.16, 5.062], [6.648, 3.836, 15.799], [6.029, 2.026, 8.589], [2.774, 5.558, 12.064], [9.2, 10.286, 5.838], [0.778, 9.445, 9.273], [1.461, 3.759, 9.168], [0.82, 9.908, 10.804], [9.614, 5.577, 7.5], [10.195, 0.586, 11.114], [4.172, 2.935, 11.868], [9.71, 2.405, 9.356], [6.267, 6.156, 8.028], [3.839, 6.649, 12.627], [4.55, 5.86, 6.119], [2.326, 10.46, 11.128], [10.116, 6.56, 5.132], [7.469, 5.895, 5.812], [5.995, 3.833, 6.589], [8.076, 2.392, 7.047], [6.249, 0.554, 9.244], [4.425, 9.095, 12.056], [9.087, 5.544, 5.923], [8.95, 1.458, 10.413], [3.85, 4.76, 8.29], [0.68, 8.506, 11.625], [1.223, 6.038, 12.296], [5.106, 6.943, 10.314], [0.21, 6.957, 11.316], [6.465, 2.39, 7.071], [8.182, 2.545, 11.362], [0.363, 6.573, 9.72], [7.918, 7.84, 11.686], [8.519, 5.169, 17.861], [8.044, 0.971, 19.702], [4.683, 0.546, 21.928], [8.175, 1.808, 23.507], [3.311, 6.514, 18.733], [1.312, 5.597, 19.678], [2.284, 0.615, 16.856], [6.421, 2.959, 23.936], [8.54, 6.099, 15.206], [6.636, 8.531, 18.817], [9.921, 4.394, 22.405], [9.84, 2.127, 19.737], [4.682, 5.796, 21.923], [9.928, 0.517, 23.881], [1.171, 0.551, 21.924], [4.677, 7.055, 23.504], [1.136, 10.085, 18.367], [8.558, 7.489, 19.224], [9.93, 8.209, 23.934], [8.178, 8.524, 22.121], [4.68, 8.523, 22.116], [6.533, 9.878, 20.339], [8.089, 2.285, 17.964], [4.676, 1.808, 23.507], [6.137, 1.656, 19.326], [4.722, 5.184, 19.554], [0.923, 1.995, 17.646], [6.112, 2.38, 17.274], [2.708, 9.065, 16.736], [1.172, 1.808, 23.506], [6.997, 7.801, 16.923], [1.172, 3.275, 22.115], [1.174, 7.059, 23.501], [4.086, 1.256, 17.553], [2.845, 1.728, 19.903], [9.897, 3.336, 17.84], [6.431, 0.518, 23.879], [4.674, 3.27, 22.112], [2.924, 5.766, 23.867], [9.928, 9.646, 22.408], [8.17, 5.801, 21.924], [2.923, 4.389, 22.402], [8.172, 3.274, 22.117], [1.166, 5.799, 21.921], [0.834, 4.762, 17.986], [2.905, 4.534, 20.313], [6.522, 4.377, 20.319], [10.002, 8.807, 18.723], [6.147, 6.724, 19.49], [2.925, 8.206, 23.933], [2.958, 9.641, 20.268], [4.452, 0.598, 19.642], [9.908, 4.839, 20.24], [6.425, 5.766, 23.88], [0.993, 7.556, 19.298], [6.425, 8.208, 23.938], [2.834, 8.447, 18.614], [6.43, 9.641, 22.41], [8.183, 0.55, 21.926], [1.018, 1.033, 19.853], [8.024, 5.606, 19.804], [6.423, 4.393, 22.407], [4.972, 4.049, 18.027], [9.922, 2.96, 23.934], [2.925, 0.517, 23.875], [8.176, 7.056, 23.508], [2.924, 2.958, 23.932], [4.78, 9.245, 18.491], [9.932, 10.047, 20.333], [1.177, 8.526, 22.11], [9.921, 5.767, 23.877], [2.928, 9.642, 22.407], [8.995, 0.401, 15.925], [2.943, 4.269, 16.393], [6.789, 0.771, 13.256], [5.13, 9.179, 15.497], [8.495, 6.825, 16.844], [1.802, 0.77, 15.044], [6.381, 1.058, 15.92], [8.241, 9.282, 12.158], [1.019, 8.391, 14.617], [3.177, 4.046, 12.652], [0.625, 2.515, 13.456], [9.83, 8.083, 16.817], [8.232, 9.982, 18.358], [8.107, 4.326, 14.996], [9.501, 3.372, 15.754]]}, "structure_after_r2SCAN": {"cell_angstrom": [10.5, 10.5, 29.0], "elements": "O O Si O O O O Si Si O O Si O O O Si O O Si Si Si O O Si O O O Si O O Si Si O O O O O Si Si O O O Si Si O O Si O O Si O O O O O O O O O Si O Si Si O O O O Si Si O O Si O Hf O Hf O Hf Hf O O Hf Hf O O O O Hf O O O O O O O Hf O Hf O Hf O Hf O O Hf O O Hf O O O Hf O Hf O O O O O Hf O O O Hf O O O O Hf Hf O Hf Hf Hf O O O Hf O O O O O Hf Rb Rb Rb Rb Ti O O O Rb O Rb O O Ti O", "tags": "011101000101001110010010000011001100010010101110111010100001101011110111112211121121222211222112111112122111222222221111121112121221121222211222111111111111111", "positions_angstrom": [[2.293, 9.936, 7.038], [7.758, 0.541, 9.873], [5.015, 7.53, 11.824], [2.902, 5.452, 10.474], [10.026, 10.475, 7.243], [7.637, 7.413, 10.048], [7.614, 9.796, 5.934], [3.198, 8.731, 6.444], [0.568, 2.601, 8.511], [3.965, 1.324, 12.382], [9.346, 1.275, 5.146], [3.909, -0.005, 11.401], [1.461, 1.271, 8.519], [9.196, 4.045, 5.278], [5.696, 3.179, 11.962], [6.51, 6.316, 9.65], [6.508, 7.372, 12.407], [6.15, 9.936, 8.09], [1.002, 10.329, 7.938], [7.157, 3.863, 11.674], [3.392, 6.002, 7.32], [3.493, 7.612, 7.596], [7.709, 4.463, 13.026], [0.441, 7.893, 5.643], [5.853, 1.203, 6.128], [0.282, 7.858, 7.285], [1.754, 5.787, 7.386], [6.083, 5.442, 6.585], [9.264, 6.74, 11.883], [5.041, 0.294, 10.279], [0.398, 6.431, 8.095], [9.341, 2.633, 6.067], [6.91, 4.881, 10.392], [3.659, 2.949, 10.31], [2.081, 8.043, 5.371], [0.166, 2.857, 6.969], [4.703, 9.292, 5.962], [2.977, 4.174, 9.512], [6.062, 10.117, 6.474], [10.09, 9.16, 5.062], [5.996, 4.369, 15.554], [6.029, 2.026, 8.589], [2.818, 5.537, 12.066], [9.2, 10.286, 5.838], [0.76, 9.435, 9.25], [1.458, 3.774, 9.138], [0.82, 9.902, 10.785], [9.614, 5.577, 7.5], [10.205, 0.581, 11.092], [4.128, 2.878, 11.876], [9.711, 2.412, 9.358], [6.267, 6.156, 8.028], [3.893, 6.616, 12.604], [4.55, 5.86, 6.119], [2.346, 10.415, 11.04], [10.116, 6.56, 5.132], [7.469, 5.895, 5.812], [5.995, 3.833, 6.589], [8.076, 2.392, 7.047], [6.256, 0.558, 9.253], [4.435, 9.078, 12.036], [9.087, 5.544, 5.923], [8.962, 1.475, 10.44], [3.85, 4.76, 8.29], [0.708, 8.49, 11.588], [1.26, 6.016, 12.28], [5.123, 6.969, 10.287], [0.251, 6.94, 11.315], [6.465, 2.39, 7.071], [8.202, 2.572, 11.393], [0.385, 6.56, 9.71], [7.962, 7.792, 11.662], [7.736, 5.747, 17.587], [7.32, 1.519, 19.483], [3.926, 1.084, 21.666], [7.418, 2.346, 23.245], [2.537, 7.088, 18.513], [0.612, 6.198, 19.434], [1.566, 1.232, 16.646], [5.664, 3.497, 23.674], [7.87, 6.655, 14.938], [5.88, 9.089, 18.537], [9.165, 4.932, 22.143], [9.132, 2.645, 19.593], [3.926, 6.334, 21.661], [9.172, 1.055, 23.619], [0.415, 1.089, 21.662], [3.92, 7.593, 23.242], [0.342, 10.641, 18.064], [7.778, 8.05, 18.944], [9.174, 8.747, 23.672], [7.422, 9.062, 21.859], [3.923, 9.061, 21.854], [5.761, 10.419, 20.074], [7.389, 2.887, 17.816], [3.919, 2.346, 23.245], [5.401, 2.201, 19.071], [3.975, 5.731, 19.289], [0.233, 2.596, 17.54], [5.426, 2.93, 17.03], [1.945, 9.66, 16.47], [0.416, 2.347, 23.244], [6.212, 8.376, 16.626], [0.415, 3.813, 21.853], [0.418, 7.597, 23.239], [3.407, 1.828, 17.209], [2.154, 2.252, 19.603], [9.21, 3.958, 17.858], [5.675, 1.056, 23.617], [3.918, 3.808, 21.85], [2.168, 6.304, 23.604], [9.171, 10.184, 22.146], [7.414, 6.339, 21.662], [2.167, 4.927, 22.14], [7.416, 3.812, 21.855], [0.41, 6.337, 21.659], [0.143, 5.394, 17.737], [2.166, 5.077, 20.044], [5.767, 4.936, 20.051], [9.233, 9.366, 18.474], [5.386, 7.283, 19.208], [2.169, 8.744, 23.67], [2.145, 10.212, 19.992], [3.757, 1.117, 19.426], [9.15, 5.329, 19.889], [5.669, 6.304, 23.618], [0.23, 8.139, 19.051], [5.669, 8.746, 23.676], [2.053, 9.018, 18.343], [5.674, 10.179, 22.148], [7.426, 1.089, 21.664], [0.328, 1.542, 19.61], [7.247, 6.178, 19.543], [5.667, 4.931, 22.145], [4.254, 4.627, 17.747], [9.166, 3.498, 23.672], [2.169, 1.055, 23.613], [7.42, 7.594, 23.246], [2.168, 3.496, 23.67], [4.009, 9.805, 18.243], [9.177, 10.577, 20.078], [0.421, 9.064, 21.848], [9.165, 6.305, 23.614], [2.172, 10.18, 22.145], [8.516, 1.162, 15.887], [2.173, 4.723, 16.182], [6.722, 0.61, 13.233], [4.336, 9.954, 15.335], [7.72, 7.396, 16.578], [1.063, 1.481, 14.854], [5.839, 1.616, 15.69], [8.341, 9.237, 12.085], [0.135, 8.941, 14.447], [3.179, 4.022, 12.636], [-0.027, 3.387, 13.404], [9.05, 8.654, 16.567], [7.474, 10.548, 18.112], [7.548, 4.835, 14.934], [8.914, 3.956, 15.728]]}, "run_times": ["melt and quench of 2 cells with the learned potential PET-MAD, 64 runs (159 atoms): 2,963 to 5,869 s each on 4 vCPUs (AMD EPYC, Intel Xeon).", "r²SCAN relaxation, 126 runs (159 atoms): 98 to 1,283 s each on 16 vCPUs (AMD EPYC, Intel Xeon).", "HSE06 single point, 4 runs (159 atoms): 597 to 708 s each on 16 vCPUs (AMD EPYC)."]}